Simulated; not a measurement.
{"formula": "AuSn3P2", "space_group": "I4/mmm", "property": "electric field gradients and quadrupole couplings", "method": {"name": "r²SCAN", "program": "dft", "known_error": "These runs use's own PAW data, which differ from the ground state's."}, "notes": ["The gradients are for atoms at rest. Vzz is the tensor's principal value of largest size. A coupling is the size of eQVzz/h, for the isotope's tabulated quadrupole moment Q (Stone, IAEA, INDC(NDS)-0833, 2021). A site's number counts its element's sites in the structure's order.", "Spin–orbit coupling is left out, which can move the gradients at and beside Au and Sn. In our tests it moved some heavy elements' by next to nothing, and Bi's in Bi₂Se₃ by over half."], "caution": "Some of these results are doubtful; see the notes after them.", "values": {"sites": {"Au": {"Vzz_1e21_V_per_m2": -7.61, "asymmetry": 0.0, "Vzz_axis": "along c (towards a neighbouring Sn)", "isotope": "197Au", "quadrupole_coupling_size_MHz": 101, "highest_NQR_line_MHz": 50.3}, "Sn1": {"Vzz_1e21_V_per_m2": 11.6, "asymmetry": 0.0}, "Sn2": {"Vzz_1e21_V_per_m2": -8.34, "asymmetry": 0.0}, "P": {"Vzz_1e21_V_per_m2": null}}}, "structure": {"cell": {"a": 3.956, "c": 16.817}, "sites": [["Au", "2a", 0, 0, 0], ["Sn", "2b", 0, 0, 0.5], ["Sn", "4e", 0, 0, 0.1677], ["P", "4e", 0, 0, 0.3284]], "relaxed_in": "r²SCAN", "starting_structure": "a calculated one from the Alexandria database"}, "ground_state": {"method": "r²SCAN", "program": "dft", "energy_above_hull_meV_per_atom": 61, "magnetic_order": "none"}, "notes_on_the_results": {"notes": ["In 10²¹ V/m², Vzz comes out as +0.08 (asymmetry 0.00) at P. That isn't given as a value, since it changes much with the k-points.", "By Löwdin's projections in the DFT code, Au's d orbitals hold 9.61 electrons, and dxy + dx²−y² − (dxz + dyz)/2 − dz² is −0.03, with z along the axis of Vzz. These counts move charge from anions to cations, so they compare only between sites with like neighbours, and to about 0.03 electron. A positive imbalance makes Vzz more positive, but uneven p orbitals, which aren't counted, often outweigh it.", "The gradient at Au is less sure than the known error says. Those of linear gold(I) were 11 to 38% too small, and those of square-planar gold(III) up to 1.9 mm/s off, most of all where the measured one is near zero.", "At Sn1 and Sn2, a coarser mesh of k-points may change the gradient by up to a quarter, or by 0.04 × 10²¹ V/m² where it is small."]}, "run_times": {"this_property": ["r²SCAN single point with electric field gradients (6 atoms, 3,087 k-points): 63 s on 4 vCPUs (Intel Xeon).", "r²SCAN single point with electric field gradients on a coarser k-mesh as a check (6 atoms, 1,600 k-points): 68 s on 4 vCPUs (Intel Xeon).", "r²SCAN single point (6 atoms, 675 k-points): 8 s on 4 vCPUs (AMD EPYC).", "Together these used 9.3 vCPU-minutes."]}}